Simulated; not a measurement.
{"material": "amorphous TiO₂", "defect": "C in place of Ti", "method": "These results are calculated by density functional theory, in the hybrid HSE06 unless a key names another functional. The film is modelled by 6 periodic cells, with no surface, which were chosen from 8 for a low energy and a wide gap. First the learned potential PET-MAD-S 1.6 quenched them from the melt at about 50 K/ps, with springs to keep hot anions from pairing. r²SCAN then aged each by keeping whichever of over 100 local disturbances lowered it, and r²SCAN+rVV10 relaxed it to zero stress. Plain r²SCAN then relaxed its atoms once more. Each site is a random Ti atom of a cell. The film only relaxes about the defect, and isn't melted or annealed with it, so an impurity that was there during growth may be bonded otherwise. Our plane-wave PAW DFT code relaxed each charge at fixed volume and spin, first in r²SCAN (500 eV) from distorted starts and from the neighbouring charges' structures, and then in HSE06 (450 eV) from the best of those, at Γ. Spin–orbit coupling and zero-point motion are left out. Charged cells have Kumagai and Oba's correction, and vertical levels that of Gake et al., both in our own code, with the film's dielectric constants from perturbation theory in r²SCAN, at Γ in one to three of its cells.", "known_error": "In our tests, mostly on vacancies, H and main-group guests in oxides and nitrides, a site's thermodynamic level in HSE06 moved by 0.05 eV in VASP at the same structures (root mean square), by 0.2 in a cell four times as large, and by 0.2 with 60% more starts, which moved a mean of six sites by 0.1. Most hardly moved, and a few by 1 eV or more. Those starts moved HSE06's vertical levels by 0.4 eV, and formation energies in both HSE06 and r²SCAN by 0.2, apart from two sites in Si₃N₄. Where we compared them, HSE06's gaps of such cells lay from about 1.5 eV under measured ones (SiO₂ and AlN) to about 1 over (Nb₂O₅), so whether a level near an edge is in a real film's gap isn't settled.", "check_against_measurements": "In HSE06, eleven vertical levels in amorphous oxides were 0.9 eV from measured absorption, photoemission and detrapping energies (root mean square), which misses our bar of 0.6, though an absorption also has the attraction that these leave out. The error in a change was 1.2 eV, against 2.1 for predicting none. HSE06's thermodynamic levels in two silicate glasses failed against redox potentials in melts: under 80% of pairs were in order, and changes were worse than predicting none. A melt compensates each charge and these cells don't, and the errors follow the defect's charge, by about 1 eV for each unit.", "definitions": "A level is the Fermi level at which two relaxed charges are equal in energy, whatever barrier lies between them. A vertical level keeps the atoms of its first charge, and has no attraction between electron and hole. Each method's edges are its own highest filled and lowest empty levels of the same cell with nothing added. They can be tail states, and they and the film's own traps can lie on the miscoordinated atoms that a fast quench leaves. U is the level at which a charge gains an electron less that at which it loses one. It is given only at sites where every carrier is on or beside the defect, and the spin on the C changes in both steps with no bond between anions made or broken, so its mean needn't be the difference of the mean levels. A carrier counts as spread if under about half of it lies in a sphere of 15 atoms' volume. So small a cell can't hold a shallow, hydrogen-like state. A state with no unpaired electron is spin-restricted. Each method has its own state of each charge, which is the lowest that it found, except that one with a spread carrier has to be 0.7 eV lower to count, and one with a carrier trapped elsewhere 0.5 eV. Charges that weren't tried can be lower, as the film itself can trap further carriers. A bond is any contact within 0.45 Å of the covalent radii's sum that no third atom bridges at over 80°. Formation energies have the Fermi level at the method's own valence edge, and exchange atoms with graphite and ω-Ti. They leave out what the glass itself gained, where undoing the defect shows a gain. If the C held all the change, its formal valence would be the charge plus 4. An atom's spin or share is that in its Voronoi cell.", "charges_tried": ["+1", "0", "−1", "−2"], "site": "1 of 6", "place_angstrom": [4.6, 6.89, 6.95], "bonds_of_the_Ti_that_was_there_in_r2scan": "O at 1.80, O at 1.88, O at 1.97, O at 1.98, O at 2.13, O at 2.18 Å", "the_host_cells_atoms_by_number_of_bonds_in_r2scan": {"O": {"2": 14, "3": 55, "4": 3}, "Ti": {"4": 1, "5": 11, "6": 22, "7": 2}}, "structure_before_relaxing_made_from_the_r2scan_host": {"lattice_angstrom": [[10.664, 0.099, 0.021], [0.099, 10.546, 0.112], [0.021, 0.118, 11.075]], "positions_angstrom": {"O1": [8.8, 3.4, 10.56], "O2": [9.72, 7.33, 10.16], "O3": [4.75, 6.49, 8.78], "O4": [3.1, 1.81, 10.62], "O5": [5.94, 9.86, 2.09], "O6": [5.13, 2.06, 8.07], "O7": [6.82, 10.5, 8.27], "O8": [3.29, 4.92, 2.75], "O9": [7.16, 10.32, 5.16], "O10": [10.29, 5.09, 1.02], "O11": [1.79, 2.48, 8.04], "O12": [2.86, 7.14, 7.31], "O13": [4.77, 0.85, 5.67], "O14": [10.26, 10.37, 5.11], "O15": [7.7, 7.9, 4.35], "O16": [4.46, 7.49, 2.28], "O17": [3.17, 9.18, 0.49], "O18": [6.52, 1.99, 11.0], "O19": [8.03, 10.03, 11.21], "O20": [10.56, 7.24, 7.83], "O21": [1.97, 7.42, 9.89], "O22": [2.68, 9.36, 2.98], "O23": [3.44, 0.05, 8.22], "O24": [3.84, 6.53, 4.94], "O25": [1.55, 10.35, 9.68], "O26": [4.18, 1.03, 3.21], "O27": [5.15, 9.0, 4.48], "O28": [8.65, 10.0, 3.05], "O29": [1.54, 6.83, 1.8], "O30": [9.84, 3.79, 7.91], "O31": [1.67, 1.27, 3.7], "O32": [7.6, 3.96, 4.65], "O33": [9.68, 2.14, 3.57], "O34": [9.09, 7.87, 1.73], "O35": [2.23, 4.7, 11.14], "O36": [9.08, 6.11, 3.54], "O37": [8.79, 5.57, 6.03], "O38": [9.51, 9.46, 8.94], "O39": [1.17, 9.17, 7.6], "O40": [0.3, 9.16, 2.86], "O41": [4.83, 3.27, 4.34], "O42": [8.1, 3.45, 1.87], "O43": [4.47, 4.78, 6.66], "O44": [0.3, 9.07, 0.34], "O45": [8.47, 1.62, 6.17], "O46": [6.2, 7.94, 11.08], "O47": [2.41, 3.32, 5.16], "O48": [3.74, 4.14, 9.2], "O49": [6.92, 1.63, 3.42], "O50": [5.19, 10.28, 10.47], "O51": [0.47, 2.68, 10.43], "O52": [5.61, 3.86, 1.54], "O53": [7.49, 5.64, 0.33], "O54": [6.21, 4.44, 9.73], "O55": [10.56, 7.53, 4.98], "O56": [2.18, 8.62, 5.2], "O57": [6.32, 6.72, 5.97], "O58": [9.71, 1.13, 1.04], "O59": [5.24, 8.75, 7.02], "O60": [1.5, 4.92, 8.7], "O61": [6.12, 5.5, 3.34], "O62": [4.41, 6.05, 11.19], "O63": [0.78, 4.79, 3.56], "O64": [0.85, 3.05, 1.94], "O65": [8.29, 8.88, 6.92], "O66": [8.31, 1.38, 9.09], "O67": [10.45, 3.67, 5.52], "O68": [1.2, 5.61, 6.14], "O69": [10.38, 1.09, 7.86], "O70": [7.39, 6.85, 8.74], "O71": [2.15, 0.57, 5.9], "O72": [7.06, 3.81, 7.34], "Ti73": [9.82, 2.92, 1.1], "Ti74": [3.1, 5.91, 9.79], "Ti75": [6.64, 3.42, 3.13], "Ti76": [5.33, 3.8, 8.12], "Ti77": [3.32, 10.65, 10.24], "Ti78": [4.73, 5.55, 1.94], "Ti79": [8.93, 7.76, 8.34], "Ti80": [7.44, 5.97, 4.61], "Ti81": [0.98, 4.05, 7.27], "Ti82": [3.41, 1.68, 4.71], "Ti83": [3.72, 8.1, 3.95], "Ti84": [9.38, 8.11, 3.58], "Ti85": [5.81, 10.7, 3.7], "Ti86": [1.64, 8.59, 1.57], "Ti87": [0.62, 2.85, 3.87], "Ti88": [0.65, 8.61, 9.5], "Ti89": [1.29, 10.05, 4.34], "Ti90": [9.83, 2.5, 9.2], "Ti91": [6.24, 6.41, 10.04], "Ti92": [1.54, 0.41, 7.6], "Ti93": [1.39, 4.95, 1.73], "Ti94": [1.28, 7.54, 6.52], "Ti95": [9.12, 6.42, 0.58], "Ti96": [3.77, 4.58, 4.9], "Ti97": [5.05, 0.29, 7.38], "Ti98": [10.35, 5.62, 4.93], "Ti99": [9.4, 9.91, 1.3], "Ti100": [5.06, 8.83, 0.93], "Ti101": [8.68, 0.77, 4.37], "Ti102": [2.23, 3.2, 9.84], "Ti103": [8.46, 3.6, 6.33], "Ti104": [6.75, 8.65, 5.86], "Ti105": [7.0, 3.58, 0.18], "Ti106": [6.84, 0.49, 10.09], "Ti107": [8.76, 10.77, 7.73], "C108": [4.6, 6.89, 6.95]}}, "gap_in_hse06_ev": 4.27, "gap_in_r2scan_ev": 3.01, "levels": [{"charges": "+1/0", "above_valence_edge_in_hse06_ev": 1.22, "below_conduction_edge_in_hse06_ev": 3.05, "above_valence_edge_in_r2scan_ev": 0.58, "notes_on_hse06": ["Here a carrier lies mainly on the film's atoms beyond the defect's first neighbours at charge +1, in a trap that the film has anyway or that the defect made."]}, {"charges": "0/−1", "above_valence_edge_in_hse06_ev": 3.51, "below_conduction_edge_in_hse06_ev": 0.76, "above_valence_edge_in_r2scan_ev": 2.89, "notes_on_hse06": ["Here a carrier lies mainly on the film's atoms beyond the defect's first neighbours at charge −1, in a trap that the film has anyway or that the defect made."]}, {"charges": "−1/−2", "above_valence_edge_in_hse06_ev": 3.62, "below_conduction_edge_in_hse06_ev": 0.65, "above_valence_edge_in_r2scan_ev": 2.95, "notes_on_hse06": ["Here a carrier lies mainly on the film's atoms beyond the defect's first neighbours at charge −1 and −2, in a trap that the film has anyway or that the defect made."]}], "states_in_hse06": [{"charge": "+1", "unpaired_electrons": 1, "carriers": "some trapped elsewhere in the film", "lowest_of_the_charges_tried_at_fermi_levels": "below 1.22 eV", "formation_energy_in_r2scan_ev": 5.72, "correction_included_in_hse06_ev": -0.13, "bonds_of_the_added_C": "O at 1.26, O at 1.28, O at 1.31 Å", "atoms_with_most_spin": [{"atom": "O48", "spin": 0.61, "from_the_added_atom_angstrom": 3.7, "bonds": "Ti at 1.99, Ti at 2.01, Ti at 2.14 Å"}, {"atom": "O60", "spin": 0.39, "from_the_added_atom_angstrom": 3.8, "bonds": "Ti at 1.95, Ti at 2.07, Ti at 2.10 Å"}], "other_minima": [{"uncorrected_energy_over_this_in_hse06_ev": 0.35, "unpaired_electrons": 1}, {"uncorrected_energy_over_this_in_hse06_ev": 0.91, "unpaired_electrons": 1, "carriers": "on or beside the defect"}], "unpaired_electrons_tried_in_either_method": [1], "starts": {"HSE06": 4, "r²SCAN": 9}, "largest_force_ev_per_angstrom": 0.035, "relaxed_positions_of_atoms_that_moved_over_0.15_angstrom": {"O3": [4.59, 6.98, 8.87], "O5": [5.89, 9.85, 2.24], "O8": [3.2, 4.82, 2.35], "O12": [3.19, 7.31, 7.26], "O24": [3.63, 6.31, 4.57], "O26": [4.11, 0.97, 3.36], "O27": [5.14, 8.91, 4.66], "O30": [10.03, 3.75, 7.81], "O35": [2.1, 4.73, 11.04], "O37": [8.9, 5.47, 5.96], "O43": [4.72, 4.68, 6.74], "O47": [2.52, 3.34, 5.59], "O54": [6.13, 4.59, 9.72], "O57": [6.49, 6.64, 5.9], "O59": [5.11, 8.48, 7.3], "O60": [1.87, 4.83, 8.54], "O72": [7.29, 3.72, 7.42], "Ti74": [2.98, 5.92, 9.9], "Ti76": [5.58, 3.86, 8.09], "Ti81": [1.18, 3.85, 7.01], "Ti85": [5.79, 10.68, 3.85], "Ti87": [0.5, 2.76, 3.74], "Ti96": [3.87, 4.6, 5.18], "Ti97": [5.06, 0.48, 7.49], "Ti104": [6.69, 8.43, 5.84], "C108": [4.3, 7.61, 7.76]}}, {"charge": "0", "unpaired_electrons": 0, "lowest_of_the_charges_tried_at_fermi_levels": "above 1.22 eV and below 3.51 eV", "formation_energy_in_r2scan_ev": 6.31, "bonds_of_the_added_C": "O at 1.26, O at 1.27, O at 1.31 Å", "unpaired_electrons_tried_in_either_method": [0], "starts": {"HSE06": 1, "r²SCAN": 9}, "largest_force_ev_per_angstrom": 0.017, "relaxed_positions_of_atoms_that_moved_over_0.15_angstrom": {"O3": [4.66, 6.95, 8.87], "O6": [5.18, 2.15, 8.35], "O8": [3.23, 4.83, 2.4], "O12": [3.2, 7.24, 7.3], "O13": [4.73, 1.02, 5.85], "O14": [10.17, 10.23, 5.11], "O24": [3.73, 6.31, 4.54], "O26": [4.1, 0.97, 3.4], "O27": [5.12, 8.96, 4.65], "O31": [1.52, 1.13, 3.74], "O36": [9.22, 6.17, 3.55], "O39": [1.28, 9.06, 7.68], "O41": [4.99, 3.55, 4.13], "O43": [4.43, 4.47, 6.66], "O47": [2.45, 3.18, 5.04], "O48": [3.72, 4.32, 9.17], "O54": [6.2, 4.61, 9.7], "O57": [6.42, 6.67, 5.86], "O59": [5.09, 8.48, 7.29], "O61": [6.33, 5.62, 3.18], "O68": [1.37, 5.58, 6.14], "O71": [2.09, 0.4, 5.93], "Ti74": [3.08, 5.87, 9.97], "Ti82": [3.19, 1.49, 4.85], "Ti89": [1.21, 9.92, 4.38], "Ti97": [5.05, 0.56, 7.53], "Ti104": [6.65, 8.46, 5.83], "C108": [4.32, 7.58, 7.78]}}, {"charge": "−1", "unpaired_electrons": 1, "carriers": "some trapped elsewhere in the film", "lowest_of_the_charges_tried_at_fermi_levels": "above 3.51 eV and below 3.62 eV", "formation_energy_in_r2scan_ev": 9.19, "correction_included_in_hse06_ev": 0.2, "bonds_of_the_added_C": "O at 1.26, O at 1.27, O at 1.31 Å", "atoms_with_most_spin": [{"atom": "Ti107", "spin": 0.86, "from_the_added_atom_angstrom": 5.4, "bonds": "O at 1.99, O at 2.06, O at 2.07, O at 2.08, O at 2.14, O at 2.18 Å"}], "other_minima": [{"uncorrected_energy_over_this_in_hse06_ev": 0.18, "unpaired_electrons": 1}], "unpaired_electrons_tried_in_either_method": [1], "starts": {"HSE06": 2, "r²SCAN": 12}, "largest_force_ev_per_angstrom": 0.033, "relaxed_positions_of_atoms_that_moved_over_0.15_angstrom": {"O2": [9.83, 7.22, 10.13], "O3": [4.65, 6.93, 8.86], "O5": [5.91, 9.85, 2.25], "O6": [5.11, 2.17, 8.2], "O8": [3.22, 4.8, 2.31], "O12": [3.21, 7.24, 7.28], "O18": [6.55, 2.07, 10.84], "O20": [10.55, 7.09, 7.61], "O24": [3.65, 6.31, 4.5], "O27": [5.12, 8.95, 4.66], "O30": [9.8, 3.62, 7.78], "O35": [2.07, 4.75, 11.02], "O38": [9.59, 9.3, 8.9], "O39": [1.28, 9.01, 7.66], "O41": [4.34, 3.34, 4.39], "O43": [4.32, 4.62, 6.75], "O47": [2.12, 3.16, 5.42], "O48": [3.71, 4.3, 9.23], "O50": [5.2, 10.37, 10.59], "O54": [6.18, 4.61, 9.7], "O57": [6.36, 6.64, 5.84], "O59": [5.11, 8.44, 7.29], "O60": [1.39, 4.72, 8.5], "O61": [6.22, 5.45, 3.23], "O65": [8.17, 8.72, 6.95], "O68": [1.45, 5.55, 6.04], "O69": [10.42, 0.97, 7.77], "Ti73": [9.91, 2.93, 0.9], "Ti74": [3.08, 5.89, 10.0], "Ti75": [6.8, 3.44, 2.96], "Ti81": [0.99, 3.82, 7.07], "Ti85": [5.8, 10.72, 3.86], "Ti90": [9.8, 2.38, 9.08], "Ti91": [6.3, 6.54, 10.1], "Ti96": [3.41, 4.64, 5.24], "Ti97": [5.05, 0.54, 7.46], "Ti102": [2.17, 3.25, 9.68], "Ti104": [6.67, 8.43, 5.83], "Ti107": [8.77, 10.62, 7.54], "C108": [4.33, 7.56, 7.77]}}, {"charge": "−2", "unpaired_electrons": 2, "carriers": "some trapped elsewhere in the film", "lowest_of_the_charges_tried_at_fermi_levels": "above 3.62 eV", "formation_energy_in_r2scan_ev": 12.15, "correction_included_in_hse06_ev": 0.44, "bonds_of_the_added_C": "O at 1.26, O at 1.27, O at 1.30 Å", "atoms_with_most_spin": [{"atom": "Ti107", "spin": 0.86, "from_the_added_atom_angstrom": 5.4, "bonds": "O at 2.00, O at 2.05, O at 2.06, O at 2.09, O at 2.14, O at 2.15 Å"}, {"atom": "Ti74", "spin": 0.85, "from_the_added_atom_angstrom": 3.0, "bonds": "O at 1.91, O at 2.00, O at 2.01, O at 2.04, O at 2.19, O at 2.28 Å"}], "other_minima": [{"uncorrected_energy_over_this_in_hse06_ev": 0.85, "unpaired_electrons": 0}], "unpaired_electrons_tried_in_either_method": [0, 2], "starts": {"HSE06": 2, "r²SCAN": 16}, "largest_force_ev_per_angstrom": 0.029, "relaxed_positions_of_atoms_that_moved_over_0.15_angstrom": {"O3": [4.65, 6.95, 8.84], "O5": [5.89, 9.86, 2.25], "O8": [3.23, 4.83, 2.32], "O12": [3.19, 7.29, 7.29], "O18": [6.54, 2.06, 10.83], "O20": [10.53, 7.09, 7.62], "O24": [3.64, 6.33, 4.54], "O27": [5.12, 8.94, 4.64], "O30": [9.85, 3.67, 7.8], "O35": [2.05, 4.64, 11.06], "O38": [9.53, 9.31, 8.91], "O41": [4.34, 3.36, 4.42], "O43": [4.32, 4.62, 6.79], "O47": [2.14, 3.19, 5.46], "O54": [6.23, 4.59, 9.68], "O57": [6.35, 6.63, 5.81], "O59": [5.1, 8.48, 7.27], "O60": [1.54, 4.78, 8.52], "O61": [6.26, 5.45, 3.18], "O65": [8.17, 8.7, 6.92], "O68": [1.45, 5.58, 6.05], "O69": [10.39, 0.98, 7.76], "Ti73": [9.94, 2.93, 0.88], "Ti75": [6.81, 3.45, 2.95], "Ti81": [1.02, 3.85, 7.12], "Ti85": [5.79, 10.73, 3.86], "Ti90": [9.81, 2.38, 9.07], "Ti96": [3.42, 4.66, 5.27], "Ti97": [5.06, 0.47, 7.45], "Ti104": [6.67, 8.42, 5.82], "Ti107": [8.74, 10.62, 7.54], "C108": [4.32, 7.6, 7.76]}}]}